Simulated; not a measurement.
{"step": "TaBr* → Ta* + Br*", "covered_by": "Ta*, 25 in the cell, or 17.9 a nm²", "face": "Al₃Ta(110)", "about": "Part of a network of reactions for the thermal atomic layer deposition of Al3Ta on itself. The slab was cut from the crystal at rev-vdW-DF2's lattice (a = 3.846, c = 8.550 Å), and is 8.1 Å thick, with its lowest 57% of atoms held and Al outermost. In rev-vdW-DF2 it had the lowest surface energy of 23 endings of 9 low-index faces that aren't polar, each in its smallest cell, at chemical potentials midway between those of the film's equilibria with its two neighbouring solids. In rev-vdW-DF2's tests of this slab with Cl, CO and an adatom, a finer k-mesh than the energies' moved an energy of adsorption by up to 0.01 eV (0.7%), a wider cell (where the site was the same) by 0.01 eV (0.6%), and more held layers by 0.04 eV (2.3%), where the percentages are of those energies' mean size.", "method": "Plane-wave PAW DFT in our DFT code. rev-vdW-DF2 made the structures and vibrations, from starts that learned potentials proposed, and r²SCAN+rVV10, optB88-vdW and RPBE are single points on those structures. optB88-vdW is close kin to rev-vdW-DF2, so their agreement shows little. RPBE has no dispersion, so it binds large fragments too weakly, to the slab and to each other. A star marks what is adsorbed. Energies are electronic, with no zero-point energy unless they say so. PET-MAD ran with D3 dispersion. The slab is Al66Ta18, with its lowest 48 atoms held, in a cell of 1.40 nm² by 27.5 Å, with a dipole correction. Its k-mesh is 2×2 shifted for structures and 3×3 for energies, which are extrapolated from a Gaussian smearing of 0.2 eV. Each energy had a search for lower electronic states. rev-vdW-DF2's also tested for a magnet, and the other methods have spin only where it found one. In a bond or a structure the slab's atoms are marked (s) and the layer's (l), and z is from the slab's highest atom under the layer alone. Atoms count as bonded within 1.22 times the sum of their covalent radii plus 0.1 Å, and hollows of different stacking aren't told apart. Wavenumbers are with the slab held still, so by the reduced mass the stretch of a bond to one of its atoms is too low, by up to about half where that atom is much the lighter. The layer is held still too, so the stretch of a heavy atom's bond to one of its light atoms can be several times too low. The layer serves as the surface. Its atoms stay near their places in the lowest arrangement found in which all touch the slab, and none of the slab's moves by over about 1.8 Å. Each energy is taken against that layer alone. Whatever the equation names is added to the whole layer. Whether such a layer would form, or last at a process's temperature, isn't tested here. Each reactant and product is at its lowest found, in a cell of its own with the whole layer.", "the_layer_alone_in_rev-vdW-DF2": {"copies_by_their_bonds": {"Ta to 1 Al": 11, "Ta to 4 Al and 1 Ta": 6, "Ta to 5 Al": 6, "Ta to 2 Al": 2}, "contacts_of_bonding_length_between_copies": {"Ta–Ta": 77}, "it_rebuilds_the_face": "It moves atoms of the slab by up to about 1.1 Å."}, "search": "The learned potential PET-MAD began 18 scans and 40 guesses with the bonds half made, and refined the lowest. DFT tried 3 of its lowest paths, and a lower one may exist. Moves between sites are taken to be faster than the step.", "known_errors": ["Against 15 barriers of small molecules on Ru, Rh, Ir and NiAl, derived from measurements (three are those of functionals that match molecular beams, one of them RPBE), the mean absolute error was 0.41 eV (46% of the mean size) in rev-vdW-DF2, 0.50 (55%) in r²SCAN+rVV10, 0.35 (39%) in optB88-vdW and 0.16 (18%) in RPBE. On average rev-vdW-DF2 put the 7 from the gas 0.56 eV (77%) too low, the 5 splittings on the surface 0.29 eV (31%) too low and the 3 recombinations 0.28 eV (22%) too high. In rev-vdW-DF2, 29 differences between them of over 0.2 eV (0.87 on average) were 58% off, and 86% had the right sign. So rev-vdW-DF2 missed our pass mark (0.2 eV and 25%, with differences under 50% off and 85% right in sign). RPBE met it. Trends between faces are barely tested. No measured case had a halogen, a precursor or a large ligand, or was on Mo or a silicide.", "In all 26 whole reactions that were checked against tabulated enthalpies (of metal halides, carbonyls and RuO₄), all four methods put the way from the gaseous precursor to the film too far uphill, by a mean 1.6 to 1.9 eV a molecule (47% to 57% of the mean size). Their spread doesn't show this error, and how it's shared among the steps is unknown.", "That check is of clean faces. Among spectators only two values were checked, water's binding among O on Ru and CO's barrier to burning among O on Rh (with 0.44 of a layer, against the measured 0.5), and the mean absolute error was 0.18 eV (20% of the mean size) in rev-vdW-DF2, 0.33 (37%) in r²SCAN+rVV10, 0.18 (21%) in optB88-vdW and 0.27 (30%) in RPBE. These are too few for a pass.", "A lower arrangement may exist. A fragment that is no step's reactant has seldom had such a start.", "Of 161 random states and tops on covered faces, a search twice as long from another seed found one lower by over 0.1 eV for 29 (18%), by 1.12 eV at most, and only a higher one for 25. It found one for 1 of the 2 that had none.", "In 14 random cases with no spin in the narrower cells, VASP's r²SCAN+rVV10 gave the saddles' heights over their two ends within 0.008 eV of this program's on average (1.0% of their mean size), and 0.04 eV at worst."], "outcome": "The top is a saddle that was converged on DFT's forces, with a negative curvature along its mode. DFT relaxations from its two sides gave the structures before and after it. Those could stop at 0.05 eV/Å, so either may be a shelf and no true minimum.", "top_above_the_reactants_eV": {"covered": {"rev-vdW-DF2": 0.06, "r²SCAN+rVV10": 0.11, "optB88-vdW": 0.04, "RPBE": 0.03, "range": "0.08 eV, of values near zero (0.07 eV without RPBE)"}, "clean": {"rev-vdW-DF2": 0.88, "r²SCAN+rVV10": 1.14, "optB88-vdW": 0.86, "RPBE": 0.98}}, "top_above_the_products_eV": {"covered": {"rev-vdW-DF2": 0.32, "r²SCAN+rVV10": 0.33, "optB88-vdW": 0.34, "RPBE": 0.3, "range": "0.04 eV, 12% of their mean size (0.02 eV without RPBE)"}, "clean": {"rev-vdW-DF2": 0.17, "r²SCAN+rVV10": 0.17, "optB88-vdW": 0.15, "RPBE": 0.15}}, "reaction_energy_eV": {"covered": {"rev-vdW-DF2": -0.26, "r²SCAN+rVV10": -0.22, "optB88-vdW": -0.3, "RPBE": -0.27, "range": "0.08 eV, 30% of their mean size (0.08 eV without RPBE)", "signs": "agree"}, "clean": {"rev-vdW-DF2": 0.7, "r²SCAN+rVV10": 0.97, "optB88-vdW": 0.71, "RPBE": 0.83}}, "rise_of_the_top_from_the_clean_face_eV": {"rev-vdW-DF2": -3.12, "r²SCAN+rVV10": -3.61, "optB88-vdW": -3.01, "RPBE": -2.8, "range": "0.81 eV, 26% of their mean size (0.60 eV without RPBE)", "signs": "agree"}, "rates": {"about": "By transition-state theory, at kT/h over the highest in free energy of the top and the two sides, with no tunnelling, diffusion or count of equivalent paths. Where two fragments meet, a constant is per site, and is to be multiplied by both coverages. The adsorbate's atoms vibrate harmonically on a rigid slab, with imaginary modes and those under 50 cm⁻¹ raised to that, which understates the entropy of what is loosely bound. They leave out the layer's own vibrations and the entropy of its arrangements.", "°C": [200, 300, 400], "forward": {"rev-vdW-DF2_zero_point_change_to_the_top_eV": 0.0, "rev-vdW-DF2_prefactor_over_the_top_at_300_°C_per_s": "1.4e+12", "log10_rate_constant_per_s": {"rev-vdW-DF2": [11.5, 11.6, 11.7], "r²SCAN+rVV10": [11.1, 11.2, 11.4], "optB88-vdW": [11.7, 11.8, 11.9], "RPBE": [11.9, 11.9, 12.0], "range": [0.8, 0.7, 0.6], "range_without_RPBE": [0.6, 0.6, 0.5]}}, "backward": {"rev-vdW-DF2_zero_point_change_to_the_top_eV": 0.0, "rev-vdW-DF2_prefactor_over_the_top_at_300_°C_per_s": "1.5e+12", "log10_rate_constant_per_s": {"rev-vdW-DF2": [8.8, 9.4, 9.8], "r²SCAN+rVV10": [8.7, 9.4, 9.8], "optB88-vdW": [8.5, 9.2, 9.6], "RPBE": [9.1, 9.6, 10.0], "range": [0.6, 0.4, 0.4], "range_without_RPBE": [0.3, 0.2, 0.2]}}}, "in_rev-vdW-DF2": {"apart": {"TaBr*": "Ta to 7 Ta; Br to 3 Ta", "Ta*": "Ta to 6 Ta", "Br*": "Br to 3 Ta"}, "along_the_path": {"before": {"eV_against_the_top_on_the_structures_mesh": -0.06, "parting_Ta1–Br2_Å": 2.94, "bonded": "Ta to 7 Ta; Br to 3 Ta"}, "top": {"eV_against_the_top_on_the_structures_mesh": 0.0, "parting_Ta1–Br2_Å": 3.47, "bonded": "Ta to 7 Ta; Br to 2 Ta"}, "after": {"eV_against_the_top_on_the_structures_mesh": -0.23, "parting_Ta1–Br2_Å": 5.02, "bonded": "Ta to 7 Ta; Br to 3 Ta"}}, "at_the_top": {"bonds_to_the_slab_Å": {"Ta1–Ta(l)": [2.65, 2.67, 2.67, 3.01, 3.02, 3.05, 3.42], "Br2–Ta(l)": [2.72, 2.74]}, "bader_charge_e": -0.8, "bader_charges_e": {"Ta1": -0.16, "Br2": -0.64}, "work_function_eV": {"the_layer_alone": 4.11, "with_it": 4.19}, "wavenumbers_cm-1": "31i 71 78 109 131 147", "structure_Å": "Ta1 0.00 0.00 2.85; Br2 2.85 1.13 4.47; Ta(l) -1.98 2.05 1.89; Ta(l) 0.71 2.42 1.97; Ta(l) 1.01 -2.23 1.83; Ta(l) 3.30 -0.85 2.66; Ta(l) 1.98 0.24 0.54; Ta(l) -0.75 0.00 0.28; Ta(l) -1.96 -2.09 1.91; Ta(l) 3.46 2.17 2.02"}}, "notes": ["The equation's Ta* is a further atom on the whole layer, which is often bound more weakly than the layer's own, and its coverage isn't the layer's."], "run_times": ["a search for a fragment's layers with the learned potential PET-MAD (114 atoms): 4,065 s on 16 vCPUs (AMD EPYC).", "anneals by molecular dynamics, and relaxations with a learned potential, and not DFT (109 atoms): 120 s on one shared H100.", "relaxations with a learned potential, and not DFT (109 atoms): 1 s on one shared H100.", "rev-vdW-DF2 relaxation of a slab in our DFT code (109 atoms): 478 s on 16 vCPUs (AMD EPYC).", "rev-vdW-DF2 single point on a slab in our DFT code, with a search for lower electronic states, 4 runs (109 to 111 atoms): 120 to 1,015 s each on 16 vCPUs (AMD EPYC, Intel Xeon).", "a search for a fragment's poses with the learned potential PET-MAD (111 atoms): 324 s on 16 vCPUs (AMD EPYC).", "a search for a step's saddles with the learned potential PET-MAD (111 atoms): 653 s on 16 vCPUs (AMD EPYC).", "rev-vdW-DF2 search for a saddle and its ends in our DFT code, with the learned potential PET-MAD choosing the steps (111 atoms): 1,237 s on 16 vCPUs (AMD EPYC).", "r²SCAN+rVV10 single point on a slab in our DFT code, with a search for lower electronic states, 2 runs (109 to 111 atoms): 341 to 425 s each on 16 vCPUs (AMD EPYC).", "optB88-vdW single point on a slab in our DFT code, with a search for lower electronic states, 2 runs (109 to 111 atoms): 106 to 207 s each on 16 vCPUs (Intel Xeon).", "RPBE single point on a slab in our DFT code, with a search for lower electronic states, 2 runs (109 to 111 atoms): 113 to 157 s each on 16 vCPUs (AMD EPYC, Intel Xeon).", "rev-vdW-DF2 force constants of an adsorbate by finite differences in our DFT code (111 atoms): 249 s on 16 vCPUs (AMD EPYC)."]}